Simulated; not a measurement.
{"formula": "YPtSn", "space_group": "P-62m", "property": "optical response and colour of a metal", "method": {"name": "r²SCAN", "program": "dft", "known_error": "In our tests on 21 metals, its reflectance near 633 nm missed the measured one by 4 percentage points in the median, but by 19 to 28 in copper, TiN and AuAl₂, and in an earlier test by 38 in VN."}, "notes": ["The spectrum is that of independent particles, without local fields or spin–orbit coupling. The free electrons' damping isn't calculated, but taken as 0.1 eV. The transitions between bands are smeared by 0.1 eV, and their lifetimes, which would smooth peaks and dips, are left out.", "A reflectance is a flat surface's at normal incidence, and the colour is that of its mirror reflection in daylight. They and ε are means over polarisations. The film is free-standing and has that mean ε, and the sunlight is AM1.5G. The sphere is far smaller than the wavelength, and a value for a range is a mean over photon energy. The dip is the lowest clear local minimum from 390 to 750 nm, and its place is only rough.", "The lowest plasmon is taken as the first energy at which ε₁ rises through zero with an ε₂ under 2, or under 5 if that zero is sharp. The strongest peak of energy loss can lie far higher. Over 8 eV ε₁ often grazes zero, so the plasmon can be many eV wide, and another zero could have counted. Its energy hasn't been tested against measurement."], "values": {"unscreened_plasma_energy_of_free_electrons_eV": 2.94, "least_unscreened_plasma_energy_over_polarisations_eV": 2.26, "polarisation_of_plasmon_and_onset": "along c", "lowest_plasmon_eV": 14.43, "interband_onset_eV": null, "reflectance_percent": {"450 nm": 44, "550 nm": 49, "633 nm": 53, "650 nm": 55}, "permittivity_at_633_nm": {"ε1": 2.3, "ε2": 21}, "dip_in_reflectance": {"wavelength_nm": 470, "reflectance_percent": 41}, "interband_ε2": {"0.5 eV": 7.6, "0.75 eV": 7.2, "1 eV": 16, "1.25 eV": 25, "1.5 eV": 28, "2 eV": 19, "3 eV": 18, "5 eV": 8.7}, "colour_CIELAB": {"L*": 75, "a*": 1, "b*": 5, "C*": 5}, "sunlight_absorbed_by_an_opaque_piece_percent": 49, "daylight_through_a_10_nm_film_percent": 24, "width_of_hyperbolic_range_eV": 0.02, "absorption_of_a_small_sphere_in_water_um2_per_um3": {"400 to 700 nm": 12, "700 to 1350 nm": 3.2}, "mean_interband_ε2_from_800_to_2500_nm": 17}, "structure": {"cell": {"a": 7.482, "c": 4.018}, "sites": [["Y", "3f", 0.4054, 0, 0], ["Pt", "1a", 0, 0, 0], ["Pt", "2d", "1/3", "2/3", 0.5], ["Sn", "3g", 0.7414, 0, 0.5]], "relaxed_in": "r²SCAN", "starting_structure": "a calculated one from the Open Quantum Materials Database"}, "ground_state": {"method": "r²SCAN", "program": "dft", "energy_above_hull_meV_per_atom": 0, "magnetic_order": "none"}, "notes_on_the_results": {"notes": ["The free electrons' plasma energy is 2.94 eV (2.3 across c and 4.0 along c). The plasmon is given for light polarised along c, where the crystal conducts best. That polarisation's ε₁ first rises through zero at 0.67 eV, but with an ε₂ of 7.1 that is too damped to count as a plasmon. The lowest zero that is sharp, or has little loss, is the plasmon at 14.43 eV.", "Up to 8 eV, the mean ε₂ of the transitions between bands has local peaks of 28 at 1.6 eV and 18 at 3.0 eV. For light polarised along c, the ε₂ of the transitions between bands is already over 1 at 0.3 eV, the lowest energy that is looked at, so no onset is given. A clear window, in which it stays under 1 just above the plasmon, is looked for only where the plasmon lies under 5 eV.", "At 633 nm, by axis, ε is 4.7 + 24i across c and −2.6 + 16i along c.", "Between 0.5 and 5 eV, a small sphere of it in water absorbs with its most prominent peak at 2.52 eV, where its cross-section for each volume is 15 μm² per μm³ and ε is 3.8 + 9.4i for the polarisation that absorbs most. By 5 eV that cross-section has risen further, to 56. The sphere's plasmon needs ε₁ near −3.5 and a small ε₂.", "From 1.33 eV to 2.19 eV, ε₁ is negative for one polarisation and positive for another, and that is the widest of several such stretches. But to count as hyperbolic it has to be larger in size than ε₂ in both, and no such range is 0.05 eV wide. Within that stretch it comes nearest at 1.96 eV, where ε is 4.7 + 24i across c and −2.6 + 16i along c."]}, "run_times": {"this_property": ["r²SCAN single point with independent-particle optics (9 atoms, 396 k-points, 86 empty bands): 44 min on 4 vCPUs (Intel Xeon Platinum 8488C)."]}}